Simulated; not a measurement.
{"formula": "La2WCrC3", "space_group": "Cm", "property": "relaxed structure and formation energy", "method": {"name": "r²SCAN", "program": "dft", "known_error": "On magnetic metals in our tests, it missed measured formation enthalpies by 0.08 eV per atom and volumes by 2% on average. Its competing phases and elements may have used any of our builds. Put on one zero, their energies agreed within 0.13 meV per atom in nine of ten, but about one magnetic run in fifty ended in another state."}, "notes": ["A learned potential took the relaxation's first steps, and DFT finished it. No distortion of lower symmetry was looked for, except any that an order of spins or orbitals brings, so the crystal may be unstable against one.", "The values with spin–orbit coupling rest on a further run, with no atom moved and the spins started along c. All the others leave it out.", "The hull is built from a list of measured and predicted phases of these elements, in the same method. Most of those were relaxed by a learned potential and then loosely by DFT, which in a few left the potential's cell as it was.", "In our tests the cohesive energies of 22 transition metals missed by 0.4 eV per atom on average, and a compound carries its elements' errors in proportion.", "The states at the Fermi level are averaged over about 0.1 eV.", "A label such as La1 counts that element's sites, in the structure's order.", "Our list of phases has no other structure of this formula, so none was compared.", "r²SCAN puts the magnetic metals Cr, Fe and Co too low in energy beside many of their compounds, so one that has been made can seem unstable, most of all where that element is among its competing phases. In our tests, the formation energies of CoSb, Co₂P, Zr₂Co, HfCo₂, FeGe, FeSi and Cr₃Si lay about 0.1 to 0.2 eV per atom above measured ones, but those of Pt's alloys with Cr or Fe (CrPt₃, FePt, FePt₃ and Fe₃Pt) lay about as far below.", "r²SCAN can give a metal moments that are too large, or that the real one lacks, and can choose the wrong order."], "structure": {"cell": {"a": 12.305, "b": 3.468, "c": 5.967, "beta": 118.38}, "sites": [["La", "2a", 0, 0, 0], ["La", "2a", 0.202, 0, 0.6135], ["W", "2a", 0.4357, 0, 0.477], ["Cr", "2a", 0.763, 0, 0.1098], ["C", "2a", 0.3465, 0, 0.0847], ["C", "2a", 0.6026, 0, 0.8054], ["C", "2a", 0.8501, 0, 0.5094]], "relaxed_in": "r²SCAN", "before_relaxation": {"source": "a calculated one from the Open Quantum Materials Database", "space_group": "Cm", "cell": {"a": 12.257, "b": 3.45, "c": 5.944, "beta": 118.73}, "sites": [["La", "2a", 0, 0, 0], ["La", "2a", 0.2017, 0, 0.6089], ["W", "2a", 0.4353, 0, 0.4766], ["Cr", "2a", 0.7667, 0, 0.1105], ["C", "2a", 0.3475, 0, 0.0786], ["C", "2a", 0.607, 0, 0.8124], ["C", "2a", 0.8466, 0, 0.5043]]}}, "values": {"formation_energy_eV_per_atom": -0.196, "energy_above_hull_meV_per_atom": 56, "cohesive_energy_eV_per_atom": 6.22, "band_gap_eV": 0.0, "states_at_fermi_level_per_eV_per_atom": 0.45, "unenhanced_sommerfeld_coefficient_mJ_per_K2_per_mol_of_atoms": 1.06, "density_g_per_cm3": 8.15, "volume_Å3_per_atom": 16.0, "magnetic_order": "antiferromagnetic", "kind_of_order_is_decided_in_this_method": true, "net_moment_μB_per_formula_unit": 0.0, "formation_energy_with_spin_orbit_eV_per_atom": -0.191, "band_gap_with_spin_orbit_eV": 0.0, "states_at_fermi_level_with_spin_orbit_per_eV_per_atom": 0.45, "dimensions_of_bonding": 3, "is_polar": true, "nearest_neighbours_Å": {"Cr–C": 1.95, "W–C": 2.06, "La–C": 2.51}, "neighbours": {"La1": "5 C (1 at 2.61, 2 at 2.71 and 2 at 2.78 Å), 3 Cr (1 at 3.28 and 2 at 3.45 Å), 5 La (1 at 3.31, 2 at 3.47 and 2 at 3.71 Å) and 4 W (2 at 3.32 and 2 at 3.73 Å)", "La2": "5 C (1 at 2.51, 2 at 2.67 and 2 at 2.79 Å), 2 Cr at 3.20 Å, 5 La (1 at 3.31, 2 at 3.47 and 2 at 3.71 Å) and 3 W (1 at 3.34 and 2 at 3.45 Å)", "W": "4 C (2 at 2.06 and 2 at 2.09 Å), 2 Cr at 2.81 Å, 7 La at 3.32 to 3.73 Å and 2 W at 3.47 Å", "Cr": "4 C (1 at 1.95, 2 at 2.06 and 1 at 2.10 Å), 2 W at 2.81 Å and 5 La (2 at 3.20, 1 at 3.28 and 2 at 3.45 Å)", "C1": "2 Cr at 2.06 Å, 1 W at 2.06 Å and 3 La (1 at 2.51 and 2 at 2.78 Å)", "C2": "1 Cr at 1.95 Å, 1 W at 2.06 Å (Cr–C–W 178°) and 4 La (2 at 2.67 and 2 at 2.71 Å)", "C3": "2 W at 2.09 Å, 1 Cr at 2.10 Å and 3 La (1 at 2.61 and 2 at 2.79 Å)"}, "shortest_distances_of_other_pairs_Å": {"Cr–Cr": 3.47}, "lowest_mixture_of_other_formulas": [{"formula": "La3Cr2C6", "space_group": "P6_3/m", "share_of_atoms": 0.349, "formation_energy_eV_per_atom": -0.283, "structure_is_by_analogy": true}, {"formula": "La2W2C3", "space_group": "P2_1/c", "share_of_atoms": 0.333, "formation_energy_eV_per_atom": -0.262, "structure_is_by_analogy": true}, {"formula": "La2WC2", "space_group": "P4_2/mnm", "share_of_atoms": 0.238, "formation_energy_eV_per_atom": -0.273, "structure_is_by_analogy": true}, {"formula": "Cr", "share_of_atoms": 0.079}], "energy_above_that_mixture_meV_per_atom": 56}, "notes_on_the_results": {"notes": ["Through its 5 C, La1 shares edges with 5 La, 2 W and 1 Cr, and corners with 2 La (La–C–La 179°), 2 W and 5 Cr. Through its 5 C, La2 shares edges with 5 La, 1 W and 2 Cr, and corners with 2 La (La–C–La 179°), 5 W and 2 Cr. Through its 4 C, W shares edges with 3 La and 2 Cr, and corners with 7 La, 2 W (W–C–W 113°) and 1 Cr. Through its 4 C, Cr shares edges with 3 La and 2 W, and corners with 7 La, 1 W and 2 Cr (Cr–C–Cr 115°).", "The formation energy is relative to double hcp La, bcc W, antiferromagnetic bcc Cr and graphite."]}, "run_times": {"relaxation_and_ground_state": ["The learned potential PET-OMat, first guess at the structure, which DFT may not use (7 atoms): 11 s on 4 vCPUs (AMD EPYC).", "r²SCAN single point, 7 runs (7 atoms): from 14 s (288 k-points, light settings) to 30 s (360 k-points, spin-polarised, light settings) on 4 vCPUs (AMD EPYC), summing to 2.8 min.", "r²SCAN single point, 14 runs (spin-polarised): from 10 s (7 atoms, 360 k-points, light settings) to 54 s (28 atoms, 72 k-points, light settings) on 16 vCPUs, summing to 5.2 min.", "r²SCAN relaxation, 3 runs: from 18 s (7 atoms, 384 k-points, 8 steps) to 29 s (14 atoms, 180 k-points, spin-polarised, 6 steps) on 16 vCPUs (AMD EPYC), summing to 73 s.", "r²SCAN single point with band energies (14 atoms, 396 k-points, bands at 256 k-points, spin-polarised): 52 s on 16 vCPUs (AMD EPYC).", "r²SCAN single point with density of states (14 atoms, 120 k-points, 960-point k-mesh for the density of states, spin-polarised): 35 s on 16 vCPUs (AMD EPYC).", "r²SCAN+SOC single point with density of states (14 atoms, 120 k-points, 960-point k-mesh for the density of states): 98 s on 16 vCPUs (AMD EPYC).", "Together these used 2.7 vCPU-hours."]}}